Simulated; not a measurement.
{"material": "amorphous Ti₀.₅Y₀.₅O₁.₂₇N₀.₃₂ on monolayer MoS₂", "family": "amorphous insulators on monolayer channels", "design": {"channel": "MoS2", "host": "Y", "guest": "Ti", "share": 0.5, "nitrogen": 0.2}, "what": "one periodic stack of amorphous Ti₀.₅Y₀.₅O₁.₂₇N₀.₃₂ and monolayer MoS₂, with two interfaces", "formula": "Mo12Ti22Y22H8N14O60S24", "method": "A stack is periodic, with one perfect trigonal prismatic sheet of 12 formula units between the two faces of a film of the insulator. The film was melted and quenched alone by the learned potential PET-MAD, with every mass set to 25 u, and four hydrogens on each face, which extra anions balance (two H₂O in an oxide). Restraints kept it within 21 Å, the anions apart, and each hydrogen on an anion near its face. That potential, with D3's dispersion, laid the sheet on the film and set the stack's height. Then r²SCAN+rVV10 relaxed its atoms for up to about eight steps at Γ, and r²SCAN at one other k-point lined up the sheet and the film's middle by the potentials at their atoms. The insulator's edges are medians over 6 cells of the glass alone, which PET-MAD quenched and r²SCAN relaxed. They are from PBE0 with 1/ε∞ of exact exchange, in one snapshot of PET-MAD's zero-point and 300 K vibrations. The sheet is cut from the 2H crystal, as r²SCAN+rVV10 relaxes that. Its edges are the free sheet's in HSE06, each moved as spin–orbit coupling moves r²SCAN's. The code is our DFT code, but for the crystal, the spin–orbit shifts and the glass's ε∞, which are VASP's.", "check_against_measurements": {"summary": "This method failed its check, against 20 barriers for holes by photoemission on MoS₂ and WS₂ of one or more layers. A change of insulator was 1.31 eV off (root mean square), where 0.5 was allowed and predicting no change gives 1.28. The values were 1.0 eV off, and the worst, one each of TiO₂ and ZnO, 2.5 eV. Three changes of channel on silica were 0.95 eV off, against 0.57. Six conduction edges by internal photoemission were from 0.4 eV too low to 1.4 eV too high. These figures are from before hydrogen was tethered to the anions in the melt. The channel's gap, which the barrier for electrons subtracts, is unchecked, as are the density, the permittivity and the bonds.", "properties": {}}, "caveats": ["The barriers rest on the dipoles of the film's faces, which the potential and the assumed amount of hydrogen set, and the standard errors leave that out. The potential feels no long-range field, and nothing keeps a film unpolarised. So a stack's barriers are for the film's middle, between faces whose own can differ by 2 eV. An insulator that is grown on a sheet may meet it quite differently, and its screening of the sheet's gap isn't included.", "A stack has a gap if r²SCAN gives it over 0.3 eV at its one k-point. The others are averaged in, and the mean is unsound if they are the majority.", "By our own rule, a cell is partly crystallised if its cations' strongest Bragg peak is over half a perfect crystal's. Glassy ones have 0.15 to 0.4 of it, and some lie between.", "The hybrid's gaps of these glasses can miss those of real films by about 2 eV either way. Silica's is 9.9 eV against a measured 8.9 (Afanas'ev and Stesmans, 2000).", "The quick quench leaves defects in some films, such as molecules of water, or silicon with under four anions."], "against_photoemission": "This very pair wasn't compared. In the check's TiO₂ on monolayer MoS₂, the barrier for holes is within 0.1 eV of one group's measured value. In the check's TiO₂ on multilayer MoS₂, the barrier for holes is 2.49 eV above one group's measured value. Those two groups' measurements conflict by about 2.5 eV, once the calculated change with thickness is allowed for. Nitrogen moves the valence edge, and this design may miss by another amount.", "this_stack": {"electron_barrier_ev": 2.117, "hole_barrier_ev": 0.035, "r2scan_gap_at_one_k_point_ev": 1.149}, "mean_of_all_stacks": {"electron_barrier_ev": 2.065, "hole_barrier_ev": 0.09, "percent_with_a_gap": 100.0}, "partly_crystallised": false, "strongest_bragg_peak_of_the_cations": 0.369, "closest_pair_across_without_hydrogen": {"atoms": "S–O", "angstrom": 2.88}, "hydrogens_on_no_anion": 0, "oxygens_with_two_or_more_hydrogens": 0, "quench_ps": 14.7, "structure_from_learned_potential": {"lattice_angstrom": [[11.0, 0.0, 0.0], [-5.5, 9.526, 0.0], [0.0, 0.0, 24.331]], "sites_fractional": [["Mo", 0.1589, 0.6576, 0.0612], ["S", 0.8251, 0.324, 0.9975], ["S", 0.8263, 0.3245, 0.125], ["Mo", 0.3255, 0.9908, 0.0613], ["S", 0.9927, 0.6582, 0.9974], ["S", 0.9924, 0.6589, 0.1252], ["Mo", 0.1597, 0.1571, 0.06], ["S", 0.8276, 0.8242, 0.9953], ["S", 0.825, 0.8232, 0.1226], ["Mo", 0.3253, 0.4902, 0.0594], ["S", 0.9932, 0.1586, 0.9961], ["S", 0.9908, 0.1561, 0.1228], ["Mo", 0.4925, 0.8262, 0.0597], ["S", 0.1583, 0.4915, 0.9963], ["S", 0.1607, 0.4906, 0.1247], ["Mo", 0.4928, 0.3241, 0.0605], ["S", 0.1603, 0.9908, 0.9969], ["S", 0.159, 0.9918, 0.1248], ["Mo", 0.6605, 0.6571, 0.0589], ["S", 0.3265, 0.3235, 0.996], ["S", 0.3256, 0.3252, 0.1234], ["Mo", 0.8244, 0.9897, 0.0592], ["S", 0.4926, 0.6586, 0.9956], ["S", 0.4944, 0.6589, 0.121], ["Mo", 0.659, 0.157, 0.061], ["S", 0.3242, 0.8246, 0.9969], ["S", 0.3255, 0.8238, 0.1248], ["Mo", 0.8254, 0.4914, 0.0612], ["S", 0.4925, 0.1568, 0.9973], ["S", 0.4934, 0.1577, 0.125], ["Mo", 0.9933, 0.825, 0.0605], ["S", 0.6597, 0.4895, 0.9962], ["S", 0.6578, 0.4917, 0.1243], ["Mo", 0.9928, 0.3248, 0.0605], ["S", 0.6582, 0.9922, 0.9959], ["S", 0.659, 0.9902, 0.1244], ["N", 0.7514, 0.897, 0.728], ["O", 0.0117, 0.2912, 0.3326], ["O", 0.2974, 0.6822, 0.3298], ["O", 0.5327, 0.859, 0.3906], ["N", 0.9532, 0.0012, 0.3426], ["Ti", 0.6388, 0.7375, 0.5118], ["Y", 0.7923, 0.2641, 0.3654], ["O", 0.2468, 0.9348, 0.7537], ["O", 0.6938, 0.6749, 0.5732], ["O", 0.0164, 0.6929, 0.4583], ["O", 0.2326, 0.8711, 0.374], ["N", 0.9187, 0.3613, 0.5164], ["O", 0.8511, 0.9488, 0.2393], ["Ti", 0.7327, 0.3378, 0.5121], ["O", 0.2736, 0.8003, 0.8448], ["Y", 0.1265, 0.6143, 0.3983], ["O", 0.1068, 0.1602, 0.7686], ["Ti", 0.2515, 0.1811, 0.2834], ["Y", 0.8075, 0.6013, 0.4067], ["Ti", 0.3832, 0.8795, 0.7771], ["O", 0.6208, 0.1482, 0.6029], ["N", 0.4383, 0.2804, 0.2501], ["N", 0.1815, 0.9916, 0.2783], ["N", 0.1184, 0.23, 0.2491], ["O", 0.3978, 0.1265, 0.6519], ["Y", 0.0261, 0.7016, 0.5783], ["O", 0.1678, 0.1768, 0.6397], ["O", 0.3466, 0.3669, 0.7198], ["Y", 0.4184, 0.5828, 0.408], ["O", 0.4724, 0.4216, 0.6135], ["O", 0.0911, 0.5908, 0.2494], ["Ti", 0.8402, 0.8007, 0.29], ["O", 0.3668, 0.579, 0.6665], ["Ti", 0.1701, 0.8766, 0.4622], ["O", 0.8726, 0.1313, 0.7813], ["O", 0.9217, 0.4956, 0.36], ["Ti", 0.0963, 0.1156, 0.5676], ["O", 0.1817, 0.6227, 0.5709], ["Ti", 0.1001, 0.9497, 0.3523], ["N", 0.8863, 0.8448, 0.8181], ["O", 0.8664, 0.1528, 0.4239], ["Ti", 0.0781, 0.7996, 0.7189], ["N", 0.9564, 0.7543, 0.3311], ["O", 0.3544, 0.456, 0.3298], ["N", 0.0074, 0.9132, 0.7068], ["O", 0.9321, 0.621, 0.7504], ["O", 0.6711, 0.1425, 0.506], ["O", 0.8628, 0.1256, 0.5825], ["N", 0.3116, 0.7073, 0.7474], ["Y", 0.5441, 0.5067, 0.2848], ["O", 0.0466, 0.1803, 0.5005], ["Y", 0.4862, 0.27, 0.4149], ["Y", 0.2384, 0.1199, 0.7123], ["O", 0.74, 0.051, 0.3145], ["Y", 0.1001, 0.5818, 0.8138], ["N", 0.5313, 0.1168, 0.3613], ["Y", 0.8824, 0.5302, 0.2743], ["O", 0.0984, 0.3484, 0.6847], ["Ti", 0.6684, 0.5164, 0.6175], ["O", 0.1931, 0.8807, 0.5357], ["O", 0.6624, 0.3789, 0.6804], ["O", 0.9951, 0.5268, 0.8869], ["Y", 0.3679, 0.7783, 0.6547], ["Ti", 0.0509, 0.2974, 0.7555], ["Y", 0.7392, 0.6781, 0.7595], ["O", 0.26, 0.1575, 0.5386], ["O", 0.6247, 0.8794, 0.6227], ["O", 0.0902, 0.9701, 0.4333], ["Ti", 0.6946, 0.0279, 0.7478], ["Ti", 0.8742, 0.1819, 0.5004], ["Ti", 0.3561, 0.5456, 0.7484], ["O", 0.9475, 0.4907, 0.6512], ["O", 0.7284, 0.3767, 0.4396], ["O", 0.435, 0.6252, 0.2429], ["Ti", 0.3323, 0.7197, 0.5233], ["O", 0.2506, 0.1705, 0.3597], ["Y", 0.5446, 0.1507, 0.2687], ["Y", 0.2223, 0.8074, 0.2767], ["O", 0.4386, 0.9267, 0.2519], ["Y", 0.0265, 0.3823, 0.599], ["O", 0.1902, 0.4714, 0.422], ["Y", 0.8167, 0.8628, 0.64], ["N", 0.6861, 0.703, 0.4448], ["O", 0.2148, 0.3765, 0.5782], ["O", 0.6209, 0.4536, 0.3572], ["O", 0.9507, 0.3981, 0.7651], ["O", 0.196, 0.4441, 0.7956], ["O", 0.2949, 0.7689, 0.4567], ["Y", 0.1985, 0.4705, 0.2789], ["Y", 0.1257, 0.249, 0.4107], ["Ti", 0.6619, 0.0079, 0.5719], ["O", 0.7568, 0.3077, 0.277], ["O", 0.5672, 0.9582, 0.8037], ["Ti", 0.9298, 0.1165, 0.2947], ["Y", 0.3879, 0.3948, 0.5269], ["Ti", 0.9299, 0.986, 0.7686], ["O", 0.9894, 0.9283, 0.5791], ["O", 0.7427, 0.2124, 0.7112], ["Y", 0.7566, 0.9225, 0.4035], ["O", 0.7657, 0.6409, 0.247], ["O", 0.1529, 0.7817, 0.6536], ["Ti", 0.8484, 0.4271, 0.7108], ["Ti", 0.3002, 0.3888, 0.6485], ["Ti", 0.5746, 0.1717, 0.6704], ["N", 0.5201, 0.6184, 0.7863], ["O", 0.7839, 0.4937, 0.5681], ["O", 0.4408, 0.8868, 0.5625], ["N", 0.4384, 0.634, 0.508], ["O", 0.381, 0.0405, 0.4572], ["O", 0.6736, 0.7457, 0.3272], ["O", 0.7121, 0.9333, 0.5068], ["Y", 0.4104, 0.0847, 0.5517], ["Ti", 0.4271, 0.9557, 0.3999], ["O", 0.3648, 0.3705, 0.4396], ["O", 0.5343, 0.3024, 0.5148], ["Y", 0.5324, 0.8293, 0.2974], ["O", 0.5029, 0.9804, 0.7052], ["O", 0.7624, 0.651, 0.6696], ["H", 0.451, 0.6446, 0.2038], ["H", 0.1126, 0.2004, 0.2089], ["H", 0.8698, 0.9495, 0.2005], ["H", 0.4252, 0.2772, 0.2083], ["H", 0.9189, 0.4566, 0.908], ["H", 0.5397, 0.704, 0.8097], ["H", 0.2779, 0.8524, 0.8771], ["H", 0.9245, 0.8309, 0.8541]]}, "structure_after_r2scan": {"lattice_angstrom": [[11.0, 0.0, 0.0], [-5.5, 9.526, 0.0], [0.0, 0.0, 24.331]], "sites_fractional": [["Mo", 0.147, 0.6485, 0.0527], ["S", 0.814, 0.3157, 0.9886], ["S", 0.8153, 0.3164, 0.1168], ["Mo", 0.314, 0.9822, 0.0532], ["S", 0.9812, 0.6499, 0.9886], ["S", 0.9808, 0.6491, 0.1172], ["Mo", 0.1477, 0.1489, 0.0522], ["S", 0.8153, 0.8157, 0.9876], ["S", 0.8134, 0.8151, 0.1159], ["Mo", 0.3137, 0.4821, 0.052], ["S", 0.9813, 0.1495, 0.9878], ["S", 0.98, 0.1483, 0.1158], ["Mo", 0.481, 0.8167, 0.052], ["S", 0.1476, 0.483, 0.9879], ["S", 0.1481, 0.482, 0.1169], ["Mo", 0.4812, 0.3157, 0.0525], ["S", 0.148, 0.982, 0.9884], ["S", 0.1474, 0.983, 0.1171], ["Mo", 0.6482, 0.6488, 0.0516], ["S", 0.3145, 0.3154, 0.9879], ["S", 0.314, 0.3161, 0.1163], ["Mo", 0.8136, 0.982, 0.0517], ["S", 0.4808, 0.6495, 0.9876], ["S", 0.4817, 0.6496, 0.1147], ["Mo", 0.6481, 0.1489, 0.0528], ["S", 0.3131, 0.8158, 0.9886], ["S", 0.314, 0.8149, 0.117], ["Mo", 0.8146, 0.4829, 0.0525], ["S", 0.4808, 0.1483, 0.9888], ["S", 0.4817, 0.1491, 0.1172], ["Mo", 0.9812, 0.8159, 0.0528], ["S", 0.6479, 0.4816, 0.9878], ["S", 0.6474, 0.4828, 0.1165], ["Mo", 0.9816, 0.3164, 0.0522], ["S", 0.6473, 0.9831, 0.9877], ["S", 0.6479, 0.9818, 0.1167], ["N", 0.7535, 0.9013, 0.731], ["O", 0.0157, 0.2894, 0.3341], ["O", 0.2989, 0.6862, 0.3316], ["O", 0.5348, 0.8597, 0.3926], ["N", 0.9546, 0.9992, 0.3439], ["Ti", 0.6433, 0.7408, 0.5142], ["Y", 0.7982, 0.266, 0.3673], ["O", 0.2499, 0.9386, 0.7566], ["O", 0.6998, 0.6774, 0.5749], ["O", 0.0196, 0.6997, 0.4587], ["O", 0.2373, 0.8765, 0.3757], ["N", 0.9236, 0.3631, 0.5182], ["O", 0.8594, 0.9521, 0.2389], ["Ti", 0.7389, 0.3428, 0.515], ["O", 0.2712, 0.8013, 0.8474], ["Y", 0.131, 0.6184, 0.4013], ["O", 0.1089, 0.1613, 0.7729], ["Ti", 0.2563, 0.1872, 0.283], ["Y", 0.8115, 0.6033, 0.4079], ["Ti", 0.3861, 0.8824, 0.7792], ["O", 0.6238, 0.1485, 0.6067], ["N", 0.4443, 0.2877, 0.2495], ["N", 0.1927, 0.9988, 0.2787], ["N", 0.1211, 0.2346, 0.2485], ["O", 0.4004, 0.129, 0.6543], ["Y", 0.0304, 0.713, 0.5811], ["O", 0.171, 0.1793, 0.6428], ["O", 0.3469, 0.3681, 0.723], ["Y", 0.4226, 0.585, 0.4112], ["O", 0.477, 0.4267, 0.6171], ["O", 0.0933, 0.5919, 0.2503], ["Ti", 0.8461, 0.8028, 0.2908], ["O", 0.3628, 0.579, 0.6694], ["Ti", 0.1743, 0.8824, 0.4636], ["O", 0.8743, 0.1343, 0.7853], ["O", 0.9276, 0.4975, 0.3617], ["Ti", 0.1006, 0.1184, 0.5708], ["O", 0.1847, 0.6277, 0.5744], ["Ti", 0.1066, 0.9574, 0.3531], ["N", 0.885, 0.8497, 0.8229], ["O", 0.8699, 0.1536, 0.4262], ["Ti", 0.0812, 0.8027, 0.7221], ["N", 0.9648, 0.7583, 0.3306], ["O", 0.3641, 0.4676, 0.3316], ["N", 0.0075, 0.9146, 0.711], ["O", 0.9368, 0.625, 0.7543], ["O", 0.6757, 0.1466, 0.5095], ["O", 0.8656, 0.1262, 0.5857], ["N", 0.3132, 0.7089, 0.7506], ["Y", 0.5503, 0.5122, 0.2865], ["O", 0.0492, 0.1802, 0.5036], ["Y", 0.4944, 0.2748, 0.4189], ["Y", 0.241, 0.1226, 0.7153], ["O", 0.7442, 0.0503, 0.316], ["Y", 0.1044, 0.5845, 0.8153], ["N", 0.5361, 0.1199, 0.3642], ["Y", 0.8845, 0.5311, 0.2766], ["O", 0.0953, 0.3448, 0.6885], ["Ti", 0.6741, 0.5205, 0.6203], ["O", 0.1978, 0.8857, 0.5373], ["O", 0.6678, 0.3828, 0.682], ["O", 0.9952, 0.5116, 0.8904], ["Y", 0.3699, 0.7807, 0.6567], ["Ti", 0.0516, 0.2972, 0.7592], ["Y", 0.7433, 0.6839, 0.7624], ["O", 0.2653, 0.1615, 0.5421], ["O", 0.6259, 0.8786, 0.6243], ["O", 0.1009, 0.9818, 0.4338], ["Ti", 0.6955, 0.0308, 0.7522], ["Ti", 0.8767, 0.1824, 0.5031], ["Ti", 0.3567, 0.5462, 0.7511], ["O", 0.9526, 0.493, 0.656], ["O", 0.733, 0.3808, 0.4418], ["O", 0.4382, 0.6284, 0.243], ["Ti", 0.3348, 0.7234, 0.5262], ["O", 0.2511, 0.1764, 0.3586], ["Y", 0.5432, 0.1525, 0.2727], ["Y", 0.2234, 0.808, 0.2793], ["O", 0.4415, 0.9289, 0.254], ["Y", 0.0317, 0.3885, 0.6017], ["O", 0.1923, 0.4719, 0.4222], ["Y", 0.8205, 0.8688, 0.6426], ["N", 0.6866, 0.7025, 0.4466], ["O", 0.2175, 0.3774, 0.5812], ["O", 0.6267, 0.4547, 0.3577], ["O", 0.9528, 0.4003, 0.7696], ["O", 0.1988, 0.4472, 0.7988], ["O", 0.2977, 0.7721, 0.459], ["Y", 0.1994, 0.4722, 0.2836], ["Y", 0.1288, 0.2489, 0.4146], ["Ti", 0.6653, 0.0103, 0.5743], ["O", 0.7575, 0.3077, 0.2789], ["O", 0.5682, 0.9599, 0.8079], ["Ti", 0.9327, 0.1161, 0.2961], ["Y", 0.3924, 0.3972, 0.5301], ["Ti", 0.9321, 0.99, 0.7719], ["O", 0.9949, 0.9293, 0.5828], ["O", 0.7419, 0.2147, 0.7164], ["Y", 0.7584, 0.9233, 0.4054], ["O", 0.7701, 0.6422, 0.2474], ["O", 0.1566, 0.7871, 0.6564], ["Ti", 0.8513, 0.4296, 0.7149], ["Ti", 0.3044, 0.3912, 0.6514], ["Ti", 0.5775, 0.1753, 0.6737], ["N", 0.5228, 0.6171, 0.7882], ["O", 0.7912, 0.497, 0.5712], ["O", 0.4433, 0.8896, 0.5653], ["N", 0.4416, 0.638, 0.5111], ["O", 0.3864, 0.0445, 0.4597], ["O", 0.6791, 0.7491, 0.3279], ["O", 0.7163, 0.9359, 0.5086], ["Y", 0.4145, 0.0871, 0.5548], ["Ti", 0.4298, 0.9581, 0.4026], ["O", 0.3676, 0.3712, 0.4423], ["O", 0.5395, 0.3057, 0.5177], ["Y", 0.5333, 0.8293, 0.3], ["O", 0.5047, 0.9819, 0.7088], ["O", 0.766, 0.6564, 0.6724], ["H", 0.4528, 0.6502, 0.2042], ["H", 0.1128, 0.2021, 0.2086], ["H", 0.8886, 0.9564, 0.2013], ["H", 0.4313, 0.2868, 0.2077], ["H", 0.9136, 0.4193, 0.893], ["H", 0.5338, 0.6919, 0.8162], ["H", 0.2727, 0.8582, 0.8776], ["H", 0.93, 0.8427, 0.8583]]}, "definitions": "The barrier for holes is the channel's valence edge less the insulator's, and that for electrons is the insulator's conduction edge less the channel's. By our own rule, the glass's valence edge passes over one filled level for every 20 anions, which in oxides usually puts it 0.2 to 0.7 eV under the highest, and with nitrogen can put it further. Its conduction edge passes over up to as many empty levels that are spread over fewer than ten atoms.", "run_times": ["r²SCAN and HSE06 on the channel in our DFT code, 2 runs (3 to 12 atoms): 8 to 30 s each on 16 vCPUs (AMD EPYC, Intel Xeon).", "melt, quench and vibrations of the glass with PET-MAD, 6 runs (104 atoms): 1,486 to 3,245 s each on 4 vCPUs (AMD EPYC).", "r²SCAN relaxation of the glass in our DFT code, 6 runs (104 atoms): 222 to 560 s each on 16 vCPUs (AMD EPYC).", "levels of the glass in our DFT code, once with HSE06 and twice with dielectric-dependent PBE0, 6 runs (104 atoms): 264 to 636 s each on 16 vCPUs (AMD EPYC, Intel Xeon).", "melt and quench of the film with PET-MAD, 16 runs (126 atoms): 1,068 to 2,293 s each on 4 vCPUs (AMD EPYC, Intel Xeon).", "relaxation of the sheet on the film with PET-MAD and D3, 16 runs (162 atoms): 354 to 714 s each on 4 vCPUs (AMD EPYC, Intel Xeon).", "r²SCAN+rVV10 relaxation of the stack in our DFT code, 16 runs (162 atoms): 73 to 143 s each on 16 vCPUs (AMD EPYC, Intel Xeon)."]}